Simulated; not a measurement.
{"formula": "CuSbS2", "space_group": "Pnma", "property": "the optical frequencies, with the atoms that move in each", "method": {"name": "lattice dynamics at Γ, starting from the crystal as relaxed in r²SCAN+D3", "program": "our DFT code", "run_in": "r²SCAN+D3", "as_run": ["Our DFT code calculated the vibrations at Γ by perturbation theory in r²SCAN+D3, for the relaxed crystal."], "in_general": "The harmonic frequencies at the zone centre of the primitive cell are calculated in the ground state's own method and magnetic order, for a metal or an insulator. They leave out the longitudinal shift, anharmonicity and the rest of the zone, so they can't show that a crystal is stable. Against 15 or more crystals' measurements, r²SCAN's and HSE06's highest frequency was typically 2 or 3% off, more if soft. Our DFT code gives the force constants, or VASP the forces on displaced atoms, from which our own scripts take them. The scripts impose the crystal's symmetry and the acoustic sum rule, and find the modes."}, "notes": ["Our DFT code calculated the vibrations at Γ by perturbation theory in r²SCAN+D3, for the relaxed crystal."], "structure": {"cell": {"a": 6.034, "b": 3.766, "c": 14.373}, "sites": [["Cu", "4c", 0.2459, 0.25, 0.1735], ["Sb", "4c", 0.274, 0.25, 0.9366], ["S", "4c", 0.122, 0.25, 0.3225], ["S", "4c", 0.378, 0.25, 0.5984]], "relaxed_in": "r²SCAN+D3", "starting_structure": "a measured one from the Crystallography Open Database"}, "values": {"lowest_optical_vibration_at_Γ_in_cm⁻¹": 33, "highest_vibration_at_Γ_without_the_longitudinal_shift_in_cm⁻¹": 350}, "notes_on_the_results": {"notes": ["Optical vibrations at Γ in cm⁻¹, each with the element that has the largest share of its kinetic energy: 33 (79% Sb), 37 (79% Sb), 43 (85% Sb), 46 (62% Sb), 52 (49% Cu), 61 (66% Sb), 62 (47% Cu), 65 (72% Cu), 67 (76% Cu), 73 (56% Sb), 73 (75% Cu), 79 (41% Cu), 91 (53% Cu), 107 (61% Sb), 111 (65% Sb), 132 (62% Cu), 134 (68% Cu), 135 (70% Cu), 147 (40% Cu), 147 (77% Cu), 152 (63% Cu), 175 (77% S), 175 (57% S), 177 (92% S), 188 (78% S), 206 (74% S), 212 (88% S), 213 (87% S), 233 (90% S), 245 (80% S), 255 (77% S), 256 (88% S), 260 (79% S), 262 (82% S), 264 (82% S), 285 (86% S), 290 (85% S), 316 (88% S), 320 (88% S), 325 (87% S), 332 (90% S), 333 (87% S), 338 (92% S), 342 (91% S), 350 (88% S). In a polar crystal these are the transverse frequencies.", "Each element's frequency in cm⁻¹, if one of its atoms moved in every primitive cell, all in step, with the other atoms held, as a root mean square over sites and directions: Cu 136, Sb 129 and S 253. That leaves out the forces between an atom and its own copies, the nearest 3.8 Å away, so an atom that moved alone could be far faster. The root mean square of all the frequencies at Γ, with the three acoustic ones as zero, is 202 cm⁻¹."]}, "run_times": {"this_calculation": ["Our DFT code, r²SCAN+D3 DFPT Γ-point phonons with their ground state, 2 runs (16 atoms): 6.1 min (80 k-points) and 24 min (294 k-points) on 16 vCPUs (AMD EPYC)."]}}